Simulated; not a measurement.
{"formula": "Ni3P", "space_group": "I-4", "property": "the elastic constants, and the bulk, shear and Young's moduli", "method": {"name": "small strains, starting from the crystal as relaxed in optB88-vdW", "program": "VASP 6.6.1", "run_in": "optB88-vdW", "as_run": ["VASP strained the relaxed crystal, in optB88-vdW."], "in_general": "The cell is strained slightly along each independent direction, its atoms are relaxed, and the elastic constants are read from the stresses, in the ground state's own method and magnetic order. The moduli are Hill's means for a dense polycrystal at 0 K. They say how a perfect crystal gives at first, and nothing of when it yields or breaks. Our DFT code, VASP or ABINIT gives the forces and stresses, and our own scripts fit the constants to them. Outside our DFT code they also relax the atoms, and they correct VASP's stress for its cutoff."}, "notes": ["VASP strained the relaxed crystal, in optB88-vdW."], "values": {"bulk_modulus_in_GPa": null, "shear_modulus_in_GPa": null, "Young's_modulus_in_GPa": null}, "structure": {"cell": {"a": 8.984, "c": 4.378}, "sites": [["Ni", "8g", 0.0329, 0.1346, 0.2262], ["Ni", "8g", 0.0765, 0.6116, 0.0096], ["Ni", "8g", 0.1678, 0.7206, 0.4948], ["P", "8g", 0.0485, 0.2152, 0.7308]], "relaxed_in": "optB88-vdW", "starting_structure": "a measured one from the Crystallography Open Database"}, "notes_on_the_results": {"notes": ["Stiffness: no result. A strained cell's calculation didn't finish."]}, "run_times": {"this_calculation": ["The learned potential PET-OMat, finite-difference Hessian to precondition DFT's relaxation, 4 runs (16 atoms): 10 to 13 s each on 4 vCPUs (AMD EPYC), summing to 47 s.", "VASP, optB88-vdW relaxation in a fixed cell for the elastic constants, 3 runs (16 atoms, 13×13×13 k-mesh): from 2.9 h (3 steps) to 7.7 h (4 steps) on 32 vCPUs (Intel Xeon), summing to 14 h.", "VASP, optB88-vdW relaxation in a fixed cell for the elastic constants, unfinished (16 atoms, 13×13×13 k-mesh): 10 h on 32 vCPUs (AMD EPYC).", "Together these used 753 vCPU-hours."]}}